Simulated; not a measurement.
{"material": "amorphous SiO₂/largely crystalline HfO₂ with an oxide layer of 75% U and 25% Al", "family": "dipole layers between amorphous silica and largely crystalline hafnia", "design": {"dopant": "U", "codopant": "Al", "share": 25}, "added_cations_1e14_per_cm2": {"Al": 1.81, "U": 5.44}, "method": "Learned potentials made this structure. NEP89 quenched the two films, and PET-MAD relaxed them, and then, with every mass set to 25 u, melted the middle of the stack at 5000 K, held it at 3200 K for 4.5 ps, cooled it to 1400 K in 9 ps and then to 100 K, and relaxed it. r²SCAN at 500 eV (PAW, Γ point, dipole correction) then relaxed it for up to 12 steps, towards 0.12 eV/Å. Atoms tagged 0 stayed where the potentials put them, and those tagged 2 moved as one body. The undoped stacks' and crystalline oxides' values were calculated beforehand in the DFT code, with the same PAW files. A threshold shift is the vacuum step of a blank, which is the same stack with a layer of HfO₂, less this stack's.", "check_against_measurements": "This method missed its check: for six elements, differences between mean shifts were 0.32 V off, where 0.25 was allowed and predicting no change gives 0.44. That supports a large change's direction, and not its size. The other quantities are unchecked. Measured with Al alone, in other stacks: +40 mV for each 10¹⁴/cm² (Suarez-Segovia et al., IEEE Electron Device Letters), and +0.12 V for 0.56 nm of its oxide (Zheng et al., IEEE Transactions on Electron Devices, 2022). No measured shift was compared for U.", "limits": "There is no silicon channel, gate metal or fixed charge, and the layer was put at the interface by hand. The potentials have no explicit long-range electrostatics. PET-MAD's energies favour large dipoles more than r²SCAN's do, so it probably exaggerates differences between layers. The slab's free faces can set its gap. The melt's height is fixed by an assumed volume for each oxide, which the added thickness mostly repeats.", "note": "This is one small glass. Its step scatters from glass to glass by 0.6 to 1.2 V, depending on the layer, so only the mean of many is a prediction. A state's shares are as the DFT code divides it among the atoms, and another division would give other shares.", "zero_of_the_shifts": "The blank only adds HfO₂ to HfO₂, which should shift nothing, yet its vacuum step lies 0.26 ± 0.05 V from that of the stack with no layer, for an unknown cause. So the zero of these shifts is unsure by about that much, and those from the blank were mostly more negative than the measured ones. This layer's mean shift is negative from the blank and positive from the stack with no layer, so the calculation doesn't show which way it moves a threshold.", "threshold_shift_of_all_cells_V": {"mean": -0.113, "standard_error": 0.063, "cells": 118, "mean_from_the_stack_with_no_layer": 0.161}, "r2SCAN": {"vacuum_step_hafnia_less_silica_eV": -1.543, "slab_gap_eV": 1.557, "highest_filled_state_shares": {"O": 0.75, "Si": 0.01, "Hf": 0.01, "U": 0.23, "Al": 0.0}, "lowest_empty_state_shares": {"O": 0.11, "Si": 0.0, "Hf": 0.0, "U": 0.89, "Al": 0.0}, "threshold_shift_V": -0.084, "largest_force_left_eV_per_angstrom": 0.083, "dopants": {"Al": {"effective_coordination_number": 4.44, "oxygen_bond_angstrom": 1.824, "share_of_its_oxygens_on_Si": 0.11, "share_of_its_oxygens_on_Hf": 0.89}, "U": {"effective_coordination_number": 4.31, "oxygen_bond_angstrom": 1.994, "share_of_its_oxygens_on_Si": 0.21, "share_of_its_oxygens_on_Hf": 0.54}}, "Si_O_Si_bridges": 42, "oxygens_on_one_Si": 12, "O_O_bonds": 0}, "structure_from_the_learned_potentials": {"cell_angstrom": [10.5, 10.5, 30.0], "elements": "O O O Si O Si Si Si O O O O O O Si O Si Si O O O O O O Si O Si O O Si Si Si O Si O O O Si Si O O O O O O O O Si O O O Si O Si O O O O O O Si O Si O Si O Si O Si O Si O O O O O O O Hf O O O O O O Hf Hf Hf O Hf O Hf O O Hf O O O O O O O O O O Hf O O Hf O O O O Hf O Hf Hf O O O O Hf O Hf O O Hf O O O Hf Hf O O Hf Hf Hf Hf O Hf Hf O O Hf O O O O O U O O Al O U O O O U O O O O Al O U O O O O O U U", "tags": "10100011111111100111100011000101010111110011101110101110000000100111000011211211212212221111122212121121122211221111222221211221111121222221222111111111111111111111111111111", "positions_angstrom": [[7.733, 8.958, 12.124], [4.009, 0.845, 5.823], [0.68, 0.601, 12.06], [4.506, 9.771, 5.938], [3.148, 3.468, 6.29], [2.521, 4.906, 6.887], [3.364, 5.051, 9.84], [9.296, 2.937, 9.344], [5.208, 1.878, 10.745], [1.096, 6.861, 12.663], [7.638, 0.851, 11.135], [7.457, 1.728, 15.99], [5.58, 7.531, 11.556], [8.757, 9.089, 9.81], [6.251, 1.347, 11.877], [4.399, 2.02, 8.183], [7.486, 9.611, 6.129], [3.908, 2.083, 9.809], [1.363, 3.068, 12.073], [2.615, 1.193, 10.363], [5.564, 10.435, 12.512], [7.993, 0.663, 5.988], [10.472, 0.589, 6.372], [8.596, 8.468, 5.715], [7.619, 9.767, 10.721], [7.406, 6.003, 10.209], [9.773, 7.464, 6.271], [3.448, 8.718, 5.227], [9.188, 4.302, 8.4], [1.238, 1.794, 11.052], [3.411, 1.947, 6.886], [8.716, 5.185, 14.071], [0.634, 7.739, 5.381], [0.902, 0.419, 13.665], [2.069, 1.305, 7.544], [10.446, 9.842, 14.429], [10.004, 5.67, 10.86], [0.821, 6.586, 11.095], [0.948, 3.519, 13.565], [8.447, 3.542, 10.607], [2.666, 6.396, 6.179], [0.243, 10.16, 8.768], [2.151, 5.872, 10.496], [10.028, 4.244, 13.777], [0.742, 1.988, 14.318], [9.349, 5.873, 6.198], [6.178, 9.712, 9.902], [3.348, 9.402, 14.619], [0.599, 7.97, 10.278], [8.902, 1.745, 8.266], [3.217, 3.498, 10.136], [9.834, 4.478, 6.912], [4.828, 5.425, 10.352], [8.478, 5.133, 11.059], [0.197, 2.343, 9.929], [1.863, 9.152, 7.067], [10.144, 7.732, 7.848], [6.03, 9.548, 5.356], [9.42, 3.087, 6.106], [0.948, 4.583, 7.061], [9.185, 1.55, 6.666], [3.348, 5.159, 8.244], [5.905, 6.619, 10.278], [7.209, 9.273, 7.692], [2.166, 7.961, 5.952], [8.051, 5.346, 12.597], [10.176, 8.699, 9.179], [9.176, 6.657, 14.679], [1.078, 0.036, 7.428], [4.611, 9.432, 7.536], [5.838, 8.989, 8.49], [5.655, 7.423, 8.879], [6.031, 2.561, 19.244], [0.532, 4.088, 21.038], [1.642, 4.224, 24.721], [3.144, 7.54, 20.719], [4.59, 3.401, 14.656], [4.081, 0.715, 24.771], [9.586, 0.822, 19.43], [1.759, 6.02, 16.062], [1.677, 2.477, 22.764], [7.62, 4.418, 14.984], [1.641, 0.724, 24.717], [6.894, 7.718, 24.722], [0.557, 0.714, 21.129], [5.518, 4.218, 23.248], [0.27, 4.22, 23.245], [8.187, 5.967, 24.345], [10.493, 8.157, 17.082], [7.37, 2.655, 20.758], [8.345, 4.439, 21.14], [9.84, 7.456, 19.083], [0.455, 5.71, 19.172], [4.084, 4.217, 24.772], [5.518, 0.716, 23.249], [9.331, 0.72, 24.773], [4.829, 9.731, 15.163], [1.679, 9.468, 22.763], [3.58, 8.231, 13.493], [9.334, 4.219, 24.771], [8.944, 2.809, 19.414], [8.3, 7.974, 20.365], [9.65, 2.472, 22.955], [2.11, 4.514, 14.093], [0.556, 7.581, 20.964], [8.185, 9.467, 24.347], [9.655, 9.472, 22.958], [4.402, 2.467, 22.958], [7.018, 9.564, 20.646], [0.814, 2.008, 18.978], [6.928, 5.969, 22.762], [9.653, 5.969, 22.952], [7.652, 10.362, 18.797], [1.87, 5.771, 20.6], [5.864, 7.756, 21.126], [2.302, 6.725, 14.223], [8.184, 2.469, 24.348], [4.403, 9.466, 22.955], [6.93, 9.463, 22.764], [6.893, 4.221, 24.718], [1.643, 7.718, 24.715], [4.732, 0.966, 19.355], [1.679, 5.966, 22.759], [9.239, 8.467, 15.434], [8.293, 0.752, 21.013], [4.404, 5.966, 22.955], [0.267, 0.722, 23.248], [9.589, 0.704, 17.346], [5.822, 4.25, 21.118], [5.756, 5.961, 19.217], [1.636, 9.424, 20.568], [1.968, 2.35, 20.579], [9.335, 7.717, 24.768], [2.406, 3.123, 16.773], [0.27, 7.718, 23.243], [5.522, 7.716, 23.248], [2.934, 5.966, 24.344], [2.933, 2.468, 24.346], [4.083, 7.716, 24.772], [4.669, 4.16, 19.398], [2.935, 9.465, 24.346], [6.927, 2.467, 22.765], [6.89, 0.717, 24.718], [7.188, 6.113, 20.639], [3.238, 5.704, 18.752], [1.66, 0.288, 16.847], [10.165, 3.476, 16.652], [2.468, 8.775, 18.611], [2.478, 0.117, 13.996], [3.309, 4.733, 16.25], [4.086, 6.042, 15.075], [6.54, 2.263, 13.156], [9.621, 4.452, 19.825], [8.563, 5.828, 19.108], [6.0, 8.659, 13.302], [3.099, 4.181, 20.84], [2.365, 8.51, 15.609], [7.542, 9.532, 15.07], [6.579, 9.722, 17.016], [5.381, 9.463, 19.263], [6.403, 7.174, 14.232], [5.057, 7.855, 17.354], [3.029, 0.446, 20.464], [1.548, 9.03, 17.113], [5.733, 0.762, 21.116], [6.221, 2.826, 15.254], [3.46, 2.494, 19.117], [5.307, 0.651, 17.314], [7.914, 8.312, 17.174], [0.027, 9.475, 19.34], [5.023, 3.987, 17.16], [4.309, 7.585, 19.073], [0.566, 1.92, 16.766]]}, "structure_after_r2SCAN": {"cell_angstrom": [10.5, 10.5, 30.0], "elements": "O O O Si O Si Si Si O O O O O O Si O Si Si O O O O O O Si O Si O O Si Si Si O Si O O O Si Si O O O O O O O O Si O O O Si O Si O O O O O O Si O Si O Si O Si O Si O Si O O O O O O O Hf O O O O O O Hf Hf Hf O Hf O Hf O O Hf O O O O O O O O O O Hf O O Hf O O O O Hf O Hf Hf O O O O Hf O Hf O O Hf O O O Hf Hf O O Hf Hf Hf Hf O Hf Hf O O Hf O O O O O U O O Al O U O O O U O O O O Al O U O O O O O U U", "tags": "10100011111111100111100011000101010111110011101110101110000000100111000011211211212212221111122212121121122211221111222221211221111121222221222111111111111111111111111111111", "positions_angstrom": [[7.698, 8.948, 12.144], [4.009, 0.845, 5.823], [0.62, 0.586, 11.942], [4.506, 9.771, 5.938], [3.148, 3.468, 6.29], [2.521, 4.906, 6.887], [3.355, 5.03, 9.833], [9.308, 2.934, 9.317], [5.189, 1.886, 10.742], [0.967, 6.836, 12.618], [7.596, 0.83, 11.167], [7.34, 1.727, 15.972], [5.627, 7.432, 11.532], [8.757, 9.082, 9.835], [6.185, 1.295, 11.877], [4.399, 2.02, 8.183], [7.486, 9.611, 6.129], [3.899, 2.074, 9.791], [1.332, 3.054, 11.986], [2.619, 1.163, 10.328], [5.454, 10.401, 12.462], [7.993, 0.663, 5.988], [10.472, 0.589, 6.372], [8.596, 8.468, 5.715], [7.612, 9.754, 10.731], [7.413, 5.942, 10.126], [9.773, 7.464, 6.271], [3.448, 8.718, 5.227], [9.188, 4.302, 8.4], [1.232, 1.78, 10.969], [3.411, 1.947, 6.886], [8.72, 5.186, 13.999], [0.634, 7.739, 5.381], [0.839, 0.39, 13.54], [2.069, 1.305, 7.544], [10.342, 9.86, 14.313], [10.009, 5.633, 10.756], [0.799, 6.569, 11.038], [0.932, 3.491, 13.477], [8.465, 3.496, 10.599], [2.666, 6.396, 6.179], [0.243, 10.16, 8.768], [2.168, 5.868, 10.516], [10.042, 4.254, 13.738], [0.72, 1.955, 14.199], [9.349, 5.873, 6.198], [6.174, 9.696, 9.909], [3.221, 9.282, 14.508], [0.614, 7.965, 10.244], [8.902, 1.745, 8.266], [3.186, 3.476, 10.119], [9.834, 4.478, 6.912], [4.835, 5.371, 10.326], [8.492, 5.099, 10.99], [0.238, 2.36, 9.83], [1.863, 9.152, 7.067], [10.144, 7.732, 7.848], [6.03, 9.548, 5.356], [9.42, 3.087, 6.106], [0.948, 4.583, 7.061], [9.185, 1.55, 6.666], [3.348, 5.159, 8.244], [5.918, 6.55, 10.221], [7.209, 9.273, 7.692], [2.166, 7.961, 5.952], [8.067, 5.336, 12.524], [10.17, 8.702, 9.171], [9.146, 6.677, 14.574], [1.078, 0.036, 7.428], [4.611, 9.432, 7.536], [5.838, 8.989, 8.49], [5.655, 7.423, 8.879], [5.903, 2.413, 19.098], [0.412, 3.937, 20.841], [1.53, 4.068, 24.547], [3.034, 7.405, 20.603], [4.634, 3.579, 14.562], [3.969, 0.559, 24.597], [9.474, 0.673, 19.233], [1.606, 5.888, 15.963], [1.566, 2.321, 22.591], [7.641, 4.415, 14.929], [1.529, 0.568, 24.544], [6.782, 7.562, 24.548], [0.444, 0.574, 20.958], [5.407, 4.062, 23.074], [0.159, 4.064, 23.072], [8.075, 5.811, 24.172], [10.363, 8.085, 16.936], [7.264, 2.497, 20.591], [8.242, 4.284, 20.965], [9.734, 7.312, 18.918], [0.355, 5.583, 18.981], [3.972, 4.061, 24.598], [5.407, 0.56, 23.075], [9.22, 0.564, 24.6], [4.694, 9.573, 15.109], [1.568, 9.312, 22.59], [3.494, 8.126, 13.38], [9.223, 4.063, 24.597], [8.819, 2.648, 19.241], [8.182, 7.82, 20.194], [9.538, 2.316, 22.782], [2.124, 4.472, 13.974], [0.438, 7.429, 20.792], [8.073, 9.31, 24.173], [9.543, 9.316, 22.784], [4.29, 2.31, 22.784], [6.928, 9.431, 20.477], [0.704, 1.869, 18.816], [6.817, 5.813, 22.588], [9.541, 5.813, 22.778], [7.565, 10.219, 18.61], [1.75, 5.629, 20.431], [5.728, 7.619, 20.931], [2.198, 6.631, 14.134], [8.072, 2.313, 24.175], [4.292, 9.31, 22.782], [6.818, 9.307, 22.591], [6.782, 4.065, 24.544], [1.531, 7.561, 24.541], [4.598, 0.833, 19.194], [1.568, 5.809, 22.585], [9.142, 8.483, 15.311], [8.186, 0.59, 20.833], [4.292, 5.81, 22.782], [0.156, 0.566, 23.074], [9.536, 0.55, 17.151], [5.728, 4.104, 20.963], [5.648, 5.825, 19.068], [1.518, 9.284, 20.416], [1.841, 2.209, 20.422], [9.223, 7.561, 24.594], [2.356, 2.971, 16.55], [0.159, 7.562, 23.069], [5.41, 7.56, 23.075], [2.823, 5.81, 24.17], [2.822, 2.312, 24.173], [3.972, 7.56, 24.598], [4.556, 4.018, 19.289], [2.823, 9.309, 24.172], [6.815, 2.311, 22.592], [6.779, 0.561, 24.544], [7.098, 5.958, 20.473], [3.115, 5.586, 18.637], [1.652, 0.155, 16.725], [10.133, 3.349, 16.6], [2.357, 8.599, 18.475], [2.397, 0.016, 13.867], [3.192, 4.693, 16.218], [3.96, 6.062, 15.123], [6.451, 2.185, 13.183], [9.507, 4.296, 19.626], [8.458, 5.676, 18.944], [5.918, 8.595, 13.233], [2.979, 4.05, 20.712], [2.199, 8.4, 15.462], [7.412, 9.565, 14.99], [6.401, 9.585, 16.872], [5.319, 9.337, 19.061], [6.343, 7.163, 14.23], [4.915, 7.724, 17.246], [2.908, 0.286, 20.281], [1.435, 8.923, 16.994], [5.617, 0.601, 20.943], [6.181, 2.879, 15.22], [3.34, 2.372, 18.984], [5.157, 0.551, 17.167], [7.749, 8.193, 16.989], [-0.079, 9.327, 19.186], [4.912, 3.945, 17.1], [4.22, 7.45, 18.987], [0.536, 1.79, 16.62]]}, "run_times": ["melt and quench of 2 cells with the learned potential PET-MAD, 64 runs (173 atoms): 2,999 to 6,741 s each on 4 vCPUs (AMD EPYC, Intel Xeon).", "r²SCAN relaxation, 126 runs (173 atoms): 633 to 6,068 s each on 16 vCPUs (AMD EPYC, Intel Xeon).", "HSE06 single point, 4 runs (173 atoms): 687 to 966 s each on 16 vCPUs (AMD EPYC, Intel Xeon)."]}